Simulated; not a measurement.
{"series": "Ions by the loss of X from MoFX2, in the gas", "what_changes": "the ligand X", "about": "These values are gathered from the members' own records, and the series may have further members that aren't given here. A pair of members is compared in the methods that have both. The methods disagree on it if two put it in opposite orders, each by more than any stated margin, and it's otherwise too close to tell if one is within that margin. Signs are counted likewise. A percentage is null where the mean size is within the margin. Agreement between methods doesn't show that they're right.", "quantities": [{"quantity": "the threshold at 0 K of dissociative attachment, with the electron on what is lost, in eV", "methods_and_checks": ["A threshold is the least energy that an electron has to bring for the parts at rest, with no barrier or resonance calculated, and a negative one means that the step gives out energy. Single points in PySCF, in a triple-zeta basis with diffuse functions (quadruple zeta for CCSD(T)), on ωB97X-D3(BJ) structures, with a shared spin–orbit shift and, unless the value is vertical, zero-point energy. A member may never have been made. Each ion has the lowest form that any start reached. Other isomers weren't searched for, and may lie lower. Thresholds of attachment aren't checked against measurements."], "members": [{"member": "e⁻ + MoCp2F → MoCpF + Cp⁻ (X = Cp)", "ωB97M-V": 1.63, "PBE0-D3(BJ)": 1.55, "r²SCAN-D4": 1.58, "B2GP-PLYP-D3(BJ)": 1.75}, {"member": "e⁻ + MoH2F → MoHF + H⁻ (X = H)", "ωB97M-V": 1.82, "PBE0-D3(BJ)": 1.89, "r²SCAN-D4": 1.89, "B2GP-PLYP-D3(BJ)": 2.0, "CCSD(T)": 1.84}, {"member": "e⁻ + MoFCl2 → MoFCl + Cl⁻ (X = Cl)", "ωB97M-V": 0.47, "PBE0-D3(BJ)": 0.53, "r²SCAN-D4": 0.56, "B2GP-PLYP-D3(BJ)": 0.57, "CCSD(T)": 0.5}], "agreement": {"margin": 0.05, "all methods": {"on_each_member's_sign": {"agree": 3, "disagree": 0}, "on_each_pair's_order": {"agree": 3, "disagree": 0}}, "PBE0-D3(BJ) against ωB97M-V": {"on_each_member's_sign": {"agree": 3, "disagree": 0}, "on_each_pair's_order": {"agree": 3, "disagree": 0}, "mean_difference": 0.0167, "mean_absolute_difference_as_percent_of_the_mean_size": 5.4, "mean_absolute_difference_in_changes_between_members_as_percent_of_their_mean_size": 11.1}, "r²SCAN-D4 against ωB97M-V": {"on_each_member's_sign": {"agree": 3, "disagree": 0}, "on_each_pair's_order": {"agree": 3, "disagree": 0}, "mean_difference": 0.0367, "mean_absolute_difference_as_percent_of_the_mean_size": 5.4, "mean_absolute_difference_in_changes_between_members_as_percent_of_their_mean_size": 10.4}, "B2GP-PLYP-D3(BJ) against ωB97M-V": {"on_each_member's_sign": {"agree": 3, "disagree": 0}, "on_each_pair's_order": {"agree": 3, "disagree": 0}, "mean_difference": 0.133, "mean_absolute_difference_as_percent_of_the_mean_size": 10.2, "mean_absolute_difference_in_changes_between_members_as_percent_of_their_mean_size": 5.9}, "CCSD(T) against ωB97M-V": {"on_each_member's_sign": {"agree": 2, "disagree": 0}, "on_each_pair's_order": {"agree": 1, "disagree": 0}, "mean_difference": 0.025, "mean_absolute_difference_as_percent_of_the_mean_size": 2.2, "mean_absolute_difference_in_changes_between_members_as_percent_of_their_mean_size": 0.7}}}, {"quantity": "the threshold at 0 K of dissociative ionisation, in eV", "methods_and_checks": ["A threshold is the least energy that an electron has to bring for the parts at rest, with no barrier or resonance calculated, and a negative one means that the step gives out energy. Single points in PySCF, in a triple-zeta basis with diffuse functions (quadruple zeta for CCSD(T)), on ωB97X-D3(BJ) structures, with a shared spin–orbit shift and, unless the value is vertical, zero-point energy. A member may never have been made. Each ion has the lowest form that any start reached. Other isomers weren't searched for, and may lie lower. The check that follows covers only the members that are marked as within it. On 16 measured thresholds of dissociative ionisation (of halomethanes, three hydrides and three carbonyls), ωB97M-V is off by a mean of 0.25 eV (2.1%), which passes the limit of 3% that was set beforehand, as do its trends."], "members": [{"member": "e⁻ + MoCp2F → MoCpF⁺ + Cp + 2 e⁻ (X = Cp)", "ωB97M-V": 10.1, "PBE0-D3(BJ)": 9.87, "r²SCAN-D4": 9.82, "B2GP-PLYP-D3(BJ)": 10.25}, {"member": "e⁻ + MoH2F → MoHF⁺ + H + 2 e⁻ (X = H)", "ωB97M-V": 11.03, "PBE0-D3(BJ)": 11.05, "r²SCAN-D4": 11.27, "B2GP-PLYP-D3(BJ)": 11.02, "CCSD(T)": 11.15}, {"member": "e⁻ + MoFCl2 → MoFCl⁺ + Cl + 2 e⁻ (X = Cl)", "ωB97M-V": 12.8, "PBE0-D3(BJ)": 12.79, "r²SCAN-D4": 12.77, "B2GP-PLYP-D3(BJ)": 12.75, "CCSD(T)": 12.73}], "agreement": {"margin": 0.05, "all methods": {"on_each_member's_sign": {"agree": 3, "disagree": 0}, "on_each_pair's_order": {"agree": 3, "disagree": 0}}, "PBE0-D3(BJ) against ωB97M-V": {"on_each_member's_sign": {"agree": 3, "disagree": 0}, "on_each_pair's_order": {"agree": 3, "disagree": 0}, "mean_difference": -0.0733, "mean_absolute_difference_as_percent_of_the_mean_size": 0.8, "mean_absolute_difference_in_changes_between_members_as_percent_of_their_mean_size": 9.3}, "r²SCAN-D4 against ωB97M-V": {"on_each_member's_sign": {"agree": 3, "disagree": 0}, "on_each_pair's_order": {"agree": 3, "disagree": 0}, "mean_difference": -0.0233, "mean_absolute_difference_as_percent_of_the_mean_size": 1.6, "mean_absolute_difference_in_changes_between_members_as_percent_of_their_mean_size": 19.3}, "B2GP-PLYP-D3(BJ) against ωB97M-V": {"on_each_member's_sign": {"agree": 3, "disagree": 0}, "on_each_pair's_order": {"agree": 3, "disagree": 0}, "mean_difference": 0.03, "mean_absolute_difference_as_percent_of_the_mean_size": 0.6, "mean_absolute_difference_in_changes_between_members_as_percent_of_their_mean_size": 7.4}, "CCSD(T) against ωB97M-V": {"on_each_member's_sign": {"agree": 2, "disagree": 0}, "on_each_pair's_order": {"agree": 1, "disagree": 0}, "mean_difference": 0.025, "mean_absolute_difference_as_percent_of_the_mean_size": 0.8, "mean_absolute_difference_in_changes_between_members_as_percent_of_their_mean_size": 10.7}}}, {"quantity": "the threshold at 0 K of dissociative attachment, with the electron on what remains, in eV", "methods_and_checks": ["A threshold is the least energy that an electron has to bring for the parts at rest, with no barrier or resonance calculated, and a negative one means that the step gives out energy. Single points in PySCF, in a triple-zeta basis with diffuse functions (quadruple zeta for CCSD(T)), on ωB97X-D3(BJ) structures, with a shared spin–orbit shift and, unless the value is vertical, zero-point energy. A member may never have been made. Each ion has the lowest form that any start reached. Other isomers weren't searched for, and may lie lower. Thresholds of attachment aren't checked against measurements."], "members": [{"member": "e⁻ + MoCp2F → MoCpF⁻ + Cp (X = Cp)", "note": "In the reference determinant of B2GP-PLYP-D3(BJ), MoCpF⁻ is a mixture of spins (⟨S²⟩ is 0.96, against 0.75 for a pure doublet), which makes B2GP-PLYP-D3(BJ) less sure.", "ωB97M-V": 2.88, "PBE0-D3(BJ)": 2.9, "r²SCAN-D4": 2.84, "B2GP-PLYP-D3(BJ)": 2.98}, {"member": "e⁻ + MoH2F → MoHF⁻ + H (X = H)", "ωB97M-V": 1.37, "PBE0-D3(BJ)": 1.21, "r²SCAN-D4": 1.34, "B2GP-PLYP-D3(BJ)": 1.28, "CCSD(T)": 1.22}, {"member": "e⁻ + MoFCl2 → MoFCl⁻ + Cl (X = Cl)", "ωB97M-V": 2.21, "PBE0-D3(BJ)": 2.14, "r²SCAN-D4": 2.26, "B2GP-PLYP-D3(BJ)": 2.19, "CCSD(T)": 2.06}], "agreement": {"margin": 0.05, "all methods": {"on_each_member's_sign": {"agree": 3, "disagree": 0}, "on_each_pair's_order": {"agree": 3, "disagree": 0}}, "PBE0-D3(BJ) against ωB97M-V": {"on_each_member's_sign": {"agree": 3, "disagree": 0}, "on_each_pair's_order": {"agree": 3, "disagree": 0}, "mean_difference": -0.07, "mean_absolute_difference_as_percent_of_the_mean_size": 3.9, "mean_absolute_difference_in_changes_between_members_as_percent_of_their_mean_size": 11.9}, "r²SCAN-D4 against ωB97M-V": {"on_each_member's_sign": {"agree": 3, "disagree": 0}, "on_each_pair's_order": {"agree": 3, "disagree": 0}, "mean_difference": -0.00667, "mean_absolute_difference_as_percent_of_the_mean_size": 1.9, "mean_absolute_difference_in_changes_between_members_as_percent_of_their_mean_size": 6.0}, "B2GP-PLYP-D3(BJ) against ωB97M-V": {"on_each_member's_sign": {"agree": 3, "disagree": 0}, "on_each_pair's_order": {"agree": 3, "disagree": 0}, "mean_difference": -0.00333, "mean_absolute_difference_as_percent_of_the_mean_size": 3.3, "mean_absolute_difference_in_changes_between_members_as_percent_of_their_mean_size": 12.6}, "CCSD(T) against ωB97M-V": {"on_each_member's_sign": {"agree": 2, "disagree": 0}, "on_each_pair's_order": {"agree": 1, "disagree": 0}, "mean_difference": -0.15, "mean_absolute_difference_as_percent_of_the_mean_size": 8.4, "mean_absolute_difference_in_changes_between_members_as_percent_of_their_mean_size": 0.0}}}]}